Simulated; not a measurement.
{"material": "amorphous SiO₂/largely crystalline HfO₂ with an oxide layer of 50% Dy and 50% Ta", "family": "dipole layers between amorphous silica and largely crystalline hafnia", "design": {"dopant": "Ta", "codopant": "Dy", "share": 50}, "added_cations_1e14_per_cm2": {"Dy": 3.63, "Ta": 3.63}, "method": "Learned potentials made this structure. NEP89 quenched the two films, and PET-MAD relaxed them, and then, with every mass set to 25 u, melted the middle of the stack at 5000 K, held it at 3200 K for 4.5 ps, cooled it to 1400 K in 9 ps and then to 100 K, and relaxed it. r²SCAN in our DFT code at 500 eV (PAW, Γ point, dipole correction) then relaxed it for up to 12 steps, towards 0.12 eV/Å. Atoms tagged 0 stayed where the potentials put them, and those tagged 2 moved as one body. The undoped stacks' and crystalline oxides' values were calculated beforehand in our DFT code, with the same PAW files. A threshold shift is the vacuum step of a blank, which is the same stack with a layer of HfO₂, less this stack's. The learned potential is poor for open 4f shells, so it melted Y in place of Dy, and only the DFT relaxation tells the two apart. There Dy is trivalent, with its 4f electrons held in the core, so their levels are left out of the gap.", "check_against_measurements": "This method missed its check: for six elements, differences between mean shifts were 0.32 V off, where 0.25 was allowed and predicting no change gives 0.44. That supports a large change's direction, and not its size. The other quantities are unchecked. Measured with Dy alone, in other stacks: about −0.25 V from a 1 nm cap, of which an unknown share reached the interface (Van Elshocht et al., Journal of Vacuum Science and Technology B 27, 209, 2009).", "limits": "There is no silicon channel, gate metal or fixed charge, and the layer was put at the interface by hand. The potentials have no explicit long-range electrostatics. PET-MAD's energies favour large dipoles more than r²SCAN's do, so it probably exaggerates differences between layers. The slab's free faces can set its gap. The melt's height is fixed by an assumed volume for each oxide, which the added thickness mostly repeats.", "note": "This is one small glass. Its step scatters from glass to glass by 0.6 to 1.2 V, depending on the layer, so only the mean of many is a prediction. A state's shares are as our DFT code divides it among the atoms, and another division would give other shares.", "caution": "Some of these results are doubtful; see the notes after them.", "zero_of_the_shifts": "The blank only adds HfO₂ to HfO₂, which should shift nothing, yet its vacuum step lies 0.26 ± 0.05 V from that of the stack with no layer, for an unknown cause. So the zero of these shifts is unsure by about that much, and those from the blank were mostly more negative than the measured ones. This layer's mean shift is negative from the blank and positive from the stack with no layer, so the calculation doesn't show which way it moves a threshold.", "threshold_shift_of_all_cells_V": {"mean": -0.116, "standard_error": 0.074, "cells": 128, "mean_from_the_stack_with_no_layer": 0.149}, "r2SCAN": {"vacuum_step_hafnia_less_silica_eV": -0.923, "slab_gap_eV": 3.493, "highest_filled_state_shares": {"Si": 0.0, "O": 0.95, "Hf": 0.05, "Ta": 0.0, "Dy": 0.0}, "lowest_empty_state_shares": {"Si": 0.0, "O": 0.33, "Hf": 0.09, "Ta": 0.57, "Dy": 0.01}, "threshold_shift_V": -0.55, "largest_force_left_eV_per_angstrom": 0.07, "dopants": {"Dy": {"effective_coordination_number": 5.37, "oxygen_bond_angstrom": 2.242, "share_of_its_oxygens_on_Si": 0.35, "share_of_its_oxygens_on_Hf": 0.35}, "Ta": {"effective_coordination_number": 5.51, "oxygen_bond_angstrom": 1.985, "share_of_its_oxygens_on_Si": 0.0, "share_of_its_oxygens_on_Hf": 0.67}}, "Si_O_Si_bridges": 45, "oxygens_on_one_Si": 6, "O_O_bonds": 0}, "structure_from_the_learned_potentials": {"cell_angstrom": [10.5, 10.5, 29.0], "elements": "Si Si O O O O O Si O O Si O O O Si O O O Si O O Si Si O O O O Si O O O O Si O Si O Si O Si O O O O O Si O Si Si Si O O Si Si O O O O O O Si O O O O O Si O Si Si O Si O O O O Hf O Hf Hf Hf O O O O O O Hf Hf Hf O O O Hf Hf Hf O O O O O Hf O O O O Hf Hf O O Hf O Hf O O O Hf Hf O O O Hf Hf O O Hf O Hf Hf O Hf O Hf O O O O O O O O O O O O Ta O O O Dy Dy Ta O Ta O O O O O Dy O O Dy O O O O Ta O", "tags": "000111010100000011001001000110110001111011011111100000000101101100010110222122122112112112122112112122221111222212121212121111222122111111112222111111111111111111111111", "positions_angstrom": [[7.484, 8.54, 6.052], [7.099, 0.85, 6.04], [1.597, 6.34, 5.709], [5.727, 0.403, 11.812], [5.651, 5.107, 12.263], [8.346, 10.496, 11.395], [4.735, 9.194, 8.718], [3.038, 8.157, 11.549], [6.748, 2.186, 5.174], [0.288, 0.69, 10.912], [2.865, 2.581, 6.176], [6.34, 3.605, 7.284], [8.898, 7.745, 6.098], [1.711, 3.65, 5.74], [1.023, 4.974, 6.351], [5.766, 0.5, 6.94], [2.701, 4.765, 12.257], [8.092, 4.859, 11.707], [5.43, 6.338, 5.815], [4.28, 2.982, 5.536], [6.464, 2.827, 11.18], [6.027, 9.98, 8.19], [9.657, 0.68, 7.87], [10.08, 3.191, 11.296], [5.428, 6.012, 7.43], [2.886, 7.628, 7.666], [1.308, 4.886, 7.953], [2.964, 5.436, 10.841], [1.671, 6.171, 10.128], [9.919, 5.189, 6.159], [6.68, 0.175, 9.471], [10.345, 5.925, 12.17], [6.574, 5.019, 8.067], [10.076, 2.051, 8.665], [5.82, 3.424, 5.743], [1.75, 2.666, 10.022], [6.863, 10.046, 10.961], [4.41, 2.246, 12.804], [0.15, 7.501, 12.484], [6.456, 7.503, 5.385], [4.241, 1.889, 10.091], [9.816, 5.124, 9.728], [7.07, 8.876, 7.6], [3.886, 6.791, 11.128], [6.64, 4.426, 11.183], [6.452, 4.931, 9.657], [9.634, 4.76, 11.287], [5.172, 1.903, 11.417], [9.709, 9.996, 10.674], [3.097, 2.569, 7.776], [2.08, 8.963, 5.58], [1.762, 10.338, 6.41], [2.645, 7.499, 6.061], [8.332, 1.097, 7.06], [2.472, 10.2, 7.854], [7.482, 9.965, 5.24], [10.321, 6.966, 8.11], [2.639, 8.879, 10.142], [4.007, 6.961, 5.372], [0.564, 5.84, 9.014], [9.601, 10.436, 14.103], [2.395, 1.121, 5.656], [9.522, 10.002, 9.031], [3.624, 4.415, 9.75], [0.201, 0.15, 6.74], [9.241, 6.435, 6.988], [7.943, 5.784, 7.68], [0.246, 2.162, 10.203], [3.154, 8.936, 8.588], [10.049, 8.545, 11.358], [3.182, 2.89, 9.352], [5.884, 4.93, 5.087], [5.426, 4.204, 21.896], [5.428, 7.705, 21.89], [7.954, 0.711, 22.09], [0.391, 7.097, 15.975], [7.951, 7.709, 22.087], [4.17, 0.704, 23.473], [1.345, 0.92, 19.157], [9.419, 4.207, 23.485], [2.7, 7.701, 22.08], [0.137, 5.104, 16.379], [0.555, 7.591, 18.104], [0.179, 0.717, 21.892], [2.339, 0.34, 14.348], [2.307, 4.402, 18.418], [4.171, 4.202, 23.479], [9.411, 8.979, 18.059], [2.145, 7.74, 19.397], [5.46, 2.456, 23.853], [3.318, 8.613, 17.921], [0.175, 4.205, 21.902], [9.42, 7.708, 23.474], [1.511, 3.637, 16.64], [3.839, 0.039, 17.158], [3.02, 2.45, 23.908], [1.797, 9.503, 20.156], [7.99, 5.125, 14.886], [0.211, 9.459, 23.836], [7.301, 7.754, 14.29], [1.588, 9.455, 22.369], [0.178, 7.703, 21.892], [2.704, 0.708, 22.083], [3.021, 9.452, 23.894], [3.037, 3.728, 15.507], [6.22, 7.55, 19.436], [0.71, 0.501, 15.283], [10.12, 0.031, 18.953], [8.27, 5.962, 23.907], [9.423, 0.708, 23.477], [5.43, 0.715, 21.894], [1.584, 2.455, 22.382], [1.627, 2.594, 20.334], [5.459, 9.456, 23.841], [1.909, 0.741, 17.149], [6.836, 5.957, 22.379], [5.535, 0.769, 19.778], [7.951, 4.208, 22.099], [6.736, 5.73, 20.124], [3.021, 5.957, 23.905], [3.647, 4.741, 19.854], [6.838, 9.459, 22.377], [3.632, 0.851, 19.113], [1.558, 5.848, 20.265], [4.097, 7.445, 16.341], [4.0, 6.646, 19.554], [4.168, 7.702, 23.469], [1.583, 5.952, 22.381], [8.272, 9.458, 23.905], [0.425, 4.116, 19.698], [0.21, 5.959, 23.853], [6.836, 2.458, 22.384], [0.385, 2.709, 18.218], [0.029, 9.204, 16.153], [6.211, 9.464, 20.241], [10.146, 7.708, 14.043], [5.867, 7.292, 17.416], [4.297, 9.193, 15.595], [7.341, 5.076, 17.362], [8.072, 8.018, 19.06], [8.272, 2.457, 23.913], [5.459, 5.956, 23.845], [0.212, 2.454, 23.856], [2.7, 4.204, 22.096], [7.114, 6.371, 15.845], [6.841, 10.219, 14.724], [0.226, 2.425, 15.559], [1.744, 7.794, 12.441], [5.812, 7.289, 12.658], [8.815, 3.581, 16.234], [6.795, 1.058, 16.237], [7.575, 2.254, 15.104], [8.517, 9.207, 14.967], [2.303, 6.846, 15.773], [8.266, 10.191, 16.71], [5.25, 6.233, 15.026], [5.103, 3.968, 18.866], [5.799, 0.143, 17.873], [4.425, 0.159, 13.842], [7.352, 2.48, 17.652], [6.713, 2.391, 20.21], [4.083, 4.212, 13.753], [8.68, 7.54, 16.358], [4.902, 1.278, 15.814], [6.665, 8.488, 11.176], [4.106, 8.811, 12.578], [7.081, 3.988, 19.015], [8.955, 4.2, 19.391]]}, "structure_after_r2SCAN": {"cell_angstrom": [10.5, 10.5, 29.0], "elements": "Si Si O O O O O Si O O Si O O O Si O O O Si O O Si Si O O O O Si O O O O Si O Si O Si O Si O O O O O Si O Si Si Si O O Si Si O O O O O O Si O O O O O Si O Si Si O Si O O O O Hf O Hf Hf Hf O O O O O O Hf Hf Hf O O O Hf Hf Hf O O O O O Hf O O O O Hf Hf O O Hf O Hf O O O Hf Hf O O O Hf Hf O O Hf O Hf Hf O Hf O Hf O O O O O O O O O O O O Ta O O O Dy Dy Ta O Ta O O O O O Dy O O Dy O O O O Ta O", "tags": "000111010100000011001001000110110001111011011111100000000101101100010110222122122112112112122112112122221111222212121212121111222122111111112222111111111111111111111111", "positions_angstrom": [[7.484, 8.54, 6.052], [7.099, 0.85, 6.04], [1.597, 6.34, 5.709], [5.683, 0.387, 11.744], [5.593, 5.073, 12.181], [8.319, 10.464, 11.35], [4.735, 9.194, 8.718], [2.935, 8.129, 11.491], [6.748, 2.186, 5.174], [0.27, 0.643, 10.883], [2.865, 2.581, 6.176], [6.34, 3.605, 7.284], [8.898, 7.745, 6.098], [1.711, 3.65, 5.74], [1.023, 4.974, 6.351], [5.766, 0.5, 6.94], [2.655, 4.753, 12.236], [8.08, 4.807, 11.694], [5.43, 6.338, 5.815], [4.28, 2.982, 5.536], [6.489, 2.792, 11.129], [6.027, 9.98, 8.19], [9.657, 0.68, 7.87], [10.088, 3.156, 11.288], [5.428, 6.012, 7.43], [2.886, 7.628, 7.666], [1.308, 4.886, 7.953], [2.92, 5.403, 10.817], [1.623, 6.144, 10.128], [9.919, 5.189, 6.159], [6.682, 0.219, 9.437], [10.314, 5.889, 12.135], [6.574, 5.019, 8.067], [10.076, 2.051, 8.665], [5.82, 3.424, 5.743], [1.761, 2.614, 10.037], [6.834, 10.044, 10.909], [4.344, 2.267, 12.669], [0.061, 7.481, 12.393], [6.456, 7.503, 5.385], [4.268, 1.864, 10.004], [9.789, 5.077, 9.7], [7.07, 8.876, 7.6], [3.811, 6.78, 11.066], [6.63, 4.394, 11.16], [6.45, 4.928, 9.648], [9.614, 4.714, 11.261], [5.178, 1.896, 11.339], [9.675, 9.967, 10.62], [3.097, 2.569, 7.776], [2.08, 8.963, 5.58], [1.762, 10.338, 6.41], [2.645, 7.499, 6.061], [8.332, 1.097, 7.06], [2.472, 10.2, 7.854], [7.482, 9.965, 5.24], [10.321, 6.966, 8.11], [2.56, 8.871, 10.102], [4.007, 6.961, 5.372], [0.532, 5.818, 9.004], [9.31, 10.523, 13.873], [2.395, 1.121, 5.656], [9.493, 9.986, 8.989], [3.601, 4.397, 9.734], [0.201, 0.15, 6.74], [9.241, 6.435, 6.988], [7.943, 5.784, 7.68], [0.25, 2.126, 10.199], [3.154, 8.936, 8.588], [10.003, 8.487, 11.224], [3.177, 2.87, 9.342], [5.884, 4.93, 5.087], [4.977, 4.315, 21.594], [4.979, 7.816, 21.588], [7.504, 0.822, 21.789], [0.106, 7.193, 15.813], [7.502, 7.82, 21.786], [3.72, 0.815, 23.172], [0.97, 1.032, 18.872], [8.97, 4.318, 23.184], [2.25, 7.812, 21.779], [-0.209, 5.222, 16.139], [0.233, 7.738, 17.88], [-0.27, 0.828, 21.59], [2.078, 0.412, 14.107], [1.945, 4.486, 18.157], [3.722, 4.313, 23.177], [9.077, 9.095, 17.846], [1.821, 7.856, 19.156], [5.01, 2.567, 23.552], [3.016, 8.731, 17.69], [-0.274, 4.316, 21.601], [8.97, 7.819, 23.173], [1.191, 3.771, 16.36], [3.488, 0.152, 16.889], [2.571, 2.561, 23.606], [1.416, 9.619, 19.873], [7.711, 5.225, 14.677], [-0.238, 9.57, 23.535], [7.082, 7.862, 14.1], [1.139, 9.566, 22.068], [-0.272, 7.814, 21.59], [2.254, 0.819, 21.781], [2.572, 9.563, 23.593], [2.799, 3.786, 15.35], [5.869, 7.672, 19.182], [0.432, 0.617, 15.013], [9.736, 0.178, 18.708], [7.821, 6.074, 23.605], [8.974, 0.82, 23.175], [4.981, 0.826, 21.592], [1.134, 2.566, 22.08], [1.197, 2.696, 20.04], [5.01, 9.567, 23.539], [1.539, 0.798, 16.877], [6.386, 6.068, 22.077], [5.135, 0.883, 19.499], [7.502, 4.319, 21.798], [6.352, 5.83, 19.84], [2.572, 6.068, 23.603], [3.297, 4.835, 19.59], [6.389, 9.57, 22.076], [3.245, 0.98, 18.829], [1.178, 5.966, 19.965], [3.807, 7.542, 16.124], [3.652, 6.728, 19.262], [3.719, 7.813, 23.167], [1.134, 6.063, 22.08], [7.823, 9.569, 23.604], [0.058, 4.238, 19.388], [-0.239, 6.07, 23.551], [6.386, 2.57, 22.082], [0.014, 2.834, 17.886], [-0.324, 9.341, 15.931], [5.805, 9.581, 19.959], [9.957, 7.764, 13.885], [5.563, 7.393, 17.18], [3.985, 9.28, 15.372], [6.978, 5.157, 17.109], [7.717, 8.138, 18.822], [7.822, 2.568, 23.611], [5.01, 6.067, 23.544], [-0.238, 2.565, 23.554], [2.251, 4.315, 21.795], [6.847, 6.476, 15.641], [6.55, 10.312, 14.534], [-0.067, 2.538, 15.26], [1.658, 7.777, 12.406], [5.687, 7.271, 12.489], [8.513, 3.652, 16.005], [6.467, 1.167, 16.008], [7.218, 2.381, 14.857], [8.251, 9.322, 14.79], [2.01, 6.884, 15.656], [7.931, 10.307, 16.516], [4.997, 6.339, 14.802], [4.728, 4.065, 18.572], [5.436, 0.26, 17.613], [4.195, 0.192, 13.639], [7.02, 2.57, 17.408], [6.317, 2.499, 19.926], [4.044, 4.18, 13.713], [8.391, 7.642, 16.175], [4.58, 1.382, 15.557], [6.614, 8.485, 11.057], [4.019, 8.803, 12.47], [6.716, 4.091, 18.752], [8.588, 4.311, 19.089]]}, "notes_on_the_results": {"known_limit": "Where our DFT code holds a lanthanide's 4f shell in the core, it uses pslibrary's PAW files with an added f projector. That projector was set by agreement with VASP, so a repeat in VASP isn't wholly independent. "}, "run_times": ["melt and quench of 2 cells with the learned potential PET-MAD, 64 runs (168 atoms): 2,017 to 6,355 s each on 4 vCPUs (AMD EPYC, Intel Xeon).", "r²SCAN relaxation in our DFT code, 128 runs (168 atoms): 111 to 1,017 s each on 16 vCPUs (AMD EPYC, Intel Xeon).", "HSE06 single point in our DFT code, 4 runs (168 atoms): 610 to 1,222 s each on 16 vCPUs (AMD EPYC, Intel Xeon)."]}